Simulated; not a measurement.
{"formula": "Lu2Au2In", "space_group": "P4/mbm", "property": "Bader charges", "method": {"name": "r²SCAN, with Bader's analysis of the density", "program": "our DFT code", "known_error": "In our tests on over 100 crystals, our DFT code's and VASP's mean charges of an element differed by 0.01 e in the median, and by about 0.3 e at most, in perchlorates, where our DFT code's match a calculation with all the electrons."}, "notes": ["A Bader charge is not an oxidation state: in a salt it's usually smaller, and in an alloy it also counts how the atoms share the space.", "Our own script averages the atoms' charges, and gives any maximum of the density on a bond between two like atoms of a non-metal or metalloid to those atoms.", "Electrons between the atoms, as in an electride, count as an atom's unless the density has a maximum there.", "The values leave out spin–orbit coupling."], "structure": {"cell": {"a": 7.817, "c": 3.618}, "sites": [["Lu", "4g", 0.167, 0.667, 0], ["Au", "4h", 0.3699, 0.8699, 0.5], ["In", "2b", 0, 0, 0.5]], "relaxed_in": "r²SCAN", "starting_structure": "a calculated one from the Materials Project"}, "values": {"mean_charges_e": {"Lu": 1.72, "Au": -1.59, "In": -0.26}, "mean_basin_volumes_Å3": {"Lu": 14.9, "Au": 27.2, "In": 26.5}}, "ground_state": {"method": "r²SCAN", "program": "our DFT code", "energy_above_hull_meV_per_atom": 0, "magnetic_order": "none"}, "run_times": {"this_property": ["Our DFT code, r²SCAN single point with Bader charges (10 atoms, 400 k-points): 40 s on 4 vCPUs (AMD EPYC)."]}}